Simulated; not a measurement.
{"formula": "Ba2RuNbO6", "space_group": "Fm-3m", "property": "magnetic ordering temperature, exchange couplings and magnons", "method": {"name": "r²SCAN linear response, with a classical Monte Carlo", "program": "The DFT code and UppASD 6.0.2"}, "notes": ["These values belong to the calculated collinear order, which may well not be the real one, and another order would have others.", "The spins are turned slightly, with all the electrons free to relax, and the energy is mapped on E = −Σ J e·e over pairs of unit vectors, so a positive J favours parallel spins.", "The Curie–Weiss temperature is much rougher than an ordering temperature, and can have the wrong sign where couplings compete.", "A coupling's neighbours are the number of such pairs that an atom of its first site has, on average.", "The remaining notes are on the crystal's structure and ground state.", "Without a U, r²SCAN can turn an insulating oxide or halide with moments into a metal.", "r²SCAN can give a metal moments that are too large, or that the real one lacks, and can choose the wrong order."], "caution": "Some of these results are doubtful; see the notes after them.", "values": {"curie_temperature_K": 330, "mean_field_temperature_K": 429, "curie_weiss_temperature_K": 429, "model_keeps_the_order": true, "magnon_bandwidth_meV": 319, "spin_wave_stiffness_meV_Å2": 1060, "exchange_stiffness_pJ_per_m": 3.2, "mean_spins_with_what_they_induce_μB": {"Ru": 1.0}, "chief_couplings": [{"pair": "Ru–Ru", "distance_Å": 5.73, "neighbours": 12, "J_meV": 10.0}, {"pair": "Ru–Ru", "distance_Å": 8.1, "neighbours": 6, "J_meV": 0.6}, {"pair": "Ru–Ru", "distance_Å": 9.92, "neighbours": 24, "J_meV": -0.8}, {"pair": "Ru–Ru", "distance_Å": 11.46, "neighbours": 12, "J_meV": 0.5}]}, "structure": {"cell": {"a": 8.103}, "sites": [["Ba", "8c", 0.25, 0.25, 0.25], ["Ru", "4a", 0, 0, 0], ["Nb", "4b", 0.5, 0.5, 0.5], ["O", "24e", 0.2532, 0, 0]], "relaxed_in": "r²SCAN", "starting_structure": "a calculated one from the Alexandria database"}, "ground_state": {"method": "r²SCAN", "program": "dft", "energy_above_hull_meV_per_atom": 11, "magnetic_order": "ferromagnetic"}, "notes_on_the_results": {"notes": ["An oxide or a halide without a gap is often a false metal, whose couplings can be far from the real crystal's.", "In this calculation it is a metal.", "All of one atom's couplings add up to: Ru +111 meV. The model fades them out between 12 and 24 Å, and each sum is of the faded ones, though the chief couplings are given whole.", "In the model this order is stable against every small turn, so no spiral, canting or other order lies lower.", "Moments this small change their size as they turn, which the model leaves out, so the temperatures may be wrong by a factor of two or more.", "The magnons are from linear spin-wave theory without anisotropy. The higher magnons would be broadened by the electrons' spin flips. The model holds these small moments at a fixed size, so its magnons may be far off.", "The response is on a k-mesh of 729 points, with a smearing of 0.1 eV.", "A metal's distant couplings converge slowly. In our test on 142 metals of up to 16 atoms, by the force theorem, a k-mesh 1.5 times as fine, with the couplings faded out by 36 Å, changed the mean-field temperature by a median 1%. It changed those stiffnesses and magnon speeds that we would give as values by a median 3%, and one in ten by over 14%, and it reversed the order's stability against small turns in 9 of the metals.", "The remaining notes are on the crystal's structure and ground state.", "The Ru ions lie on a symmetry axis and, by a rough count from the net moment, may have their d level partly filled. Uniform strains that split it led to no clearly lower state, but no run started from a Jahn–Teller distortion that alternates from ion to ion. So r²SCAN could have missed a gap that needs such a distortion, or an order of the orbitals or charges.", "The ground state leaves out spin–orbit coupling, which is strong on Ru, and can change or remove the moments, and with them the order and any gap."]}, "run_times": {"this_property": ["r²SCAN single point (10 atoms, 5×5×5 k-mesh, spin-polarised, light settings): 8 s on 4 vCPUs (AMD EPYC).", "r²SCAN single point with exchange couplings (10 atoms, 9×9×9 k-mesh, spin-polarised): 3.5 min on 4 vCPUs (Intel Xeon).", "UppASD, classical Heisenberg Monte Carlo temperature scan with the model's ground state and spin waves (1 spin and 214 couplings per cell, supercells of some thousands of spins): 4.0 min on 2 vCPUs (AMD EPYC).", "Together these used 23 vCPU-minutes."]}}